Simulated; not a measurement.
{"formula": "Y2NiGa3", "space_group": "Cm", "property": "Bader charges", "method": {"name": "r²SCAN, with Bader's analysis of the density", "program": "our DFT code", "known_error": "In our tests on over 100 crystals, our DFT code's and VASP's mean charges of an element differed by 0.01 e in the median, and by about 0.3 e at most, in perchlorates, where our DFT code's match a calculation with all the electrons."}, "notes": ["Sites are numbered by element in the order of the structure's list, and are given only where an element's atoms differ by 0.05 e or more.", "A Bader charge is not an oxidation state: in a salt it's usually smaller, and in an alloy it also counts how the atoms share the space.", "Our own script averages the atoms' charges, and gives any maximum of the density on a bond between two like atoms of a non-metal or metalloid to those atoms.", "Electrons between the atoms, as in an electride, count as an atom's unless the density has a maximum there."], "caution": "The crystal's structure or ground state is in some doubt; see the notes after the results.", "values": {"mean_charges_e": {"Y": 1.61, "Ni": -0.94, "Ga": -0.76}, "charges_of_unlike_sites_e": {"Ga1": -0.79, "Ga2": -0.83, "Ga3": -0.66}, "mean_basin_volumes_Å3": {"Y": 15.9, "Ni": 18.8, "Ga": 21.2}}, "structure": {"cell": {"a": 10.202, "b": 4.318, "c": 7.101, "beta": 133.08}, "sites": [["Y", "2a", 0, 0, 0], ["Y", "2a", 0.0815, 0, 0.5826], ["Ni", "2a", 0.3696, 0, 0.5673], ["Ga", "2a", 0.3737, 0, 0.1933], ["Ga", "2a", 0.6856, 0, 0.9716], ["Ga", "2a", 0.7144, 0, 0.4149]], "relaxed_in": "r²SCAN", "starting_structure": "a calculated one from the Alexandria database"}, "ground_state": {"method": "r²SCAN", "program": "our DFT code", "energy_above_hull_meV_per_atom": 33, "magnetic_order": "none"}, "notes_on_the_results": {"notes": ["The remaining notes are on the crystal's structure and ground state.", "The crystal lies 33 meV per atom above another structure of this formula, one built by analogy with a form of Lu₂CoGa₃, in space group P6_3/mmc."]}, "run_times": {"this_property": ["Our DFT code, r²SCAN single point with Bader charges (6 atoms, 768 k-points): 57 s on 4 vCPUs (Intel Xeon)."]}}